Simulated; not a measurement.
{"formula": "NiB", "space_group": "Cmcm", "property": "electric field gradients and quadrupole couplings", "method": {"name": "r²SCAN", "program": "our DFT code", "known_error": "In our tests on 74 crystals, 83 quadrupole couplings of various elements lay typically 10% from the measured ones, and within 25% four times in five, though small ones can be far off."}, "notes": ["The gradients are for atoms at rest. Vzz is the tensor's principal value of largest size. A coupling is the size of eQVzz/h, for the isotope's tabulated quadrupole moment Q (Stone, IAEA, INDC(NDS)-0833, 2021).", "The gradient at Ni is less sure than the known error says. In our repeats of gradients over 0.3 × 10²¹ V/m² that passed our other checks, our DFT code's and VASP's sizes differed by over a quarter at 17 of 48 sites of Ni and 12 of 44 of Ir, against 4% of all others."], "caution": "Some of these results are doubtful; see the notes after them.", "structure": {"cell": {"a": 2.917, "b": 7.308, "c": 2.964}, "sites": [["Ni", "4c", 0, 0.1467, 0.25], ["B", "4c", 0, 0.432, 0.25]], "relaxed_in": "r²SCAN", "starting_structure": "a measured one from the Crystallography Open Database"}, "values": {"sites": {"Ni": {"Vzz_1e21_V_per_m2": 3.86, "asymmetry": 0.07, "isotope": "61Ni", "quadrupole_coupling_size_MHz": 15.1, "highest_NQR_line_MHz": 7.56}, "B": {"Vzz_1e21_V_per_m2": 0.52, "asymmetry": 0.64, "Vzz_axis": "along a", "isotope": "11B", "quadrupole_coupling_size_MHz": 0.51, "highest_NQR_line_MHz": 0.272}}}, "ground_state": {"method": "r²SCAN", "program": "our DFT code", "energy_above_hull_meV_per_atom": 2, "magnetic_order": "none"}, "notes_on_the_results": {"notes": ["By Löwdin's projections, B's p orbital along the axis of Vzz holds 0.91 electrons, and the two across it 0.94 each on average. These counts move charge from anions to cations, so they compare only between sites with like neighbours, and to about 0.03 electron. So small an imbalance says little about the gradient.", "At Ni, a coarser mesh of k-points may change the gradient by up to a quarter, or by 0.04 × 10²¹ V/m² where it is small."]}, "run_times": {"this_property": ["Our DFT code, r²SCAN single point with electric field gradients, 2 runs (4 atoms): 6 s (12,160 k-points) and 28 s (32,256 k-points) on 16 vCPUs.", "Our DFT code, r²SCAN single point (4 atoms, 6,600 k-points): 18 s on 4 vCPUs (AMD EPYC).", "Together these used 10 vCPU-minutes."]}}